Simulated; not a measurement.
{"material": "amorphous Ta₅₉Y₂₂La₁₉ oxide", "nominal_atomic_percent": {"La": 6.15, "O": 67.64, "Ta": 19.09, "Y": 7.12}, "how_its_cells_were_made": "The learned potential PET-MAD-S 1.6 cooled 6 melts of about 99 atoms (starting temperature 3900 to 4400 K) at 86 to 98 K/ps, with its pressure corrected to DFT's, to 45% of their starting temperature, and then to 300 K in a few ps. VASP, in r²SCAN+rVV10 without spin, then relaxed each glass's atoms and volume at 0 K. Springs kept the hot anions from pairing. So fast a quench leaves more disorder than a real glass has, and the composition may really crystallise or unmix.", "cells": 6, "density": {"method": "The volume that VASP's r²SCAN+rVV10 gave after the learned potential's quench.", "known_error": "It was 4% from the measured density (root mean square) in 45 oxide glasses and dense films.", "g_per_cm3": 7.18}, "thermal_conductivity": {"method": "Calculated by the harmonic theory of Allen and Feldman, in r²SCAN+rVV10 without spin, by our plane-wave PAW DFT code. That relaxed each cell's atoms again at its volume, to 0.003 eV/Å, and found its force constants by perturbation theory, at 500 eV and Γ. They were interpolated to 4×4×4 wavevectors, with the long-ranged forces of the Born charges. A mode's diffusivity sums its couplings to the others by the heat flux, and we gave that sum's delta function a Gaussian's standard deviation of 1 to 1.1 meV, which is four spacings of the lower half of the modes. The modes have Bose–Einstein statistics, and the structure is frozen at every temperature. Anharmonicity, the long free paths of sound waves, any electrons' heat and a film's interfaces are left out.", "known_error": "It usually reads low, and it failed its check on films. For about 55 bulk oxide glasses at room temperature, it gave a median 0.8 of the measured value, and 0.65 to 1.1 for eight in ten. About a quarter of those were measured as diffusivities, which we multiplied by our own heat capacities. For 19 oxide and nitride films the median was 0.8 too, but that range was 0.5 to 1.6, and it predicted the changes between one laboratory's films no better than assuming none. In–Zn and In–Ga–Zn oxides read 0.45 to 0.75, and no oxide of Hf or Zr could be checked. Other temperatures are nearly unchecked, and the cold values can be much lower still, as Si₃N₄'s was at 100 K.", "numerical_tests": "In tests on three to fourteen oxide cells each, other k-points, a higher cutoff or HSE06 moved the value at 300 K by under 2%. Twice the atoms moved Al₂O₃'s by 2%, and SiO₂'s by −1 ± 8%. VASP's force constants, with our own sum, agreed within 3% in two cells.", "cautions": ["Some of these results are doubtful; see the notes after them."], "at_300_k_w_per_m_k": 0.702, "its_standard_error_over_the_cells": 0.01, "by_cell_at_300_k_w_per_m_k": {"1": 0.679, "2": 0.686, "3": 0.755, "4": 0.725, "5": 0.695, "6": 0.674}, "thermal_diffusivity_at_300_k_mm2_per_s": 0.31, "by_temperature_w_per_m_k": {"100 K": 0.376, "150 K": 0.5, "200 K": 0.59, "250 K": 0.655, "300 K": 0.702, "400 K": 0.762, "500 K": 0.796, "600 K": 0.817}, "notes_on_the_results": {"cautions": ["In cells 1, 4 and 6, some interpolated modes away from Γ are imaginary, and are left out."]}}, "minimum_thermal_conductivity": {"method": "Cahill and Pohl's formula, for comparison, with the speeds of sound from Voigt's averages of VASP's r²SCAN+rVV10 elastic constants. For those a learned potential proposed how the ions follow a strain.", "known_error": "For about 75 oxides and nitrides, the value at 300 K was a median 1.0 times the measured one, and 0.7 to 1.6 for eight in ten. Such cells' Young's moduli average about a fifth under the measured ones, so the speeds are probably a tenth low.", "longitudinal_and_transverse_speeds_km_per_s": [4.4, 2.31], "at_300_k_w_per_m_k": 0.8, "at_high_temperature_w_per_m_k": 0.87}, "thermodynamics": {"method": "Our harmonic sums over the same r²SCAN+rVV10 modes of our DFT code, at constant volume.", "known_error": "They weren't checked against measurements. They leave out anharmonicity, expansion, the glass transition and the configurational entropy.", "heat_capacity_j_per_g_k": {"100 K": 0.142, "150 K": 0.205, "200 K": 0.253, "250 K": 0.289, "300 K": 0.315, "400 K": 0.349, "500 K": 0.369, "600 K": 0.381}, "vibrational_entropy_at_300_k_j_per_k_and_mole_of_atoms": 21.4, "zero_point_energy_mev_per_atom": 66.7}, "vibrations": {"method": "Our sums over the same harmonic r²SCAN+rVV10 modes and Allen–Feldman diffusivities of our DFT code, with the cells pooled. A participation ratio is 1 where all atoms share a mode's energy equally.", "known_error": "They weren't checked against measurements. In four cells of various glasses, VASP's wavenumbers agreed within about 5 cm⁻¹ (root mean square). So small a cell describes the lowest band poorly, and overstates a localised mode's participation ratio.", "columns": ["per cent of the modes", "their mean diffusivity in mm²/s", "per cent of the conductivity at 300 K", "their mean participation ratio at Γ", "per cent of the infrared intensity at Γ, by the Born charges of every cell"], "by_wavenumber_per_cm": {"0 to 50": [2.8, 0.702, 8.2, 0.2, 0.2], "50 to 100": [9.0, 0.445, 16.8, 0.25, 1.1], "100 to 150": [10.3, 0.359, 15.1, 0.3, 2.6], "150 to 200": [9.4, 0.291, 11.0, 0.35, 4.1], "200 to 250": [9.0, 0.26, 9.0, 0.37, 5.7], "250 to 300": [7.8, 0.26, 7.4, 0.37, 9.1], "300 to 350": [7.0, 0.283, 6.9, 0.35, 11.7], "350 to 400": [6.7, 0.266, 5.8, 0.32, 8.8], "400 to 450": [6.0, 0.241, 4.4, 0.29, 8.1], "450 to 500": [4.9, 0.234, 3.2, 0.23, 6.3], "500 to 550": [4.6, 0.22, 2.6, 0.21, 7.5], "550 to 600": [4.1, 0.241, 2.3, 0.19, 8.2], "600 to 650": [4.5, 0.269, 2.5, 0.22, 8.6], "650 to 700": [4.0, 0.25, 1.9, 0.21, 8.4], "700 to 750": [2.2, 0.304, 1.1, 0.21, 4.3], "750 to 800": [2.1, 0.286, 0.9, 0.2, 2.0], "800 to 850": [2.5, 0.148, 0.5, 0.15, 1.5], "850 to 900": [2.1, 0.125, 0.3, 0.12, 1.2], "900 to 950": [1.0, 0.069, 0.1, 0.06, 0.9], "950 to 1000": [0.1, 0.009, 0.0, 0.04, 0.0]}}, "dielectric_response": {"method": "Perturbation theory in r²SCAN+rVV10 by our DFT code, on a shifted 2×2×2 mesh, with the ions' part from the harmonic modes at Γ. One soft mode can dominate that part in a cell, so these are medians over every cell.", "known_error": "These weren't themselves checked against measurements. In 356 oxide cells both constants were a median 2% above those of a method in VASP, whose static constant erred by about 25% against measured oxides. That one was 1.6 to 1.8 times too high for five of nine films with much La or Zr, and only 0.4 to 0.6 of the four highest measured constants, those of Nb₂O₅, SrTa₂O₆, LaLuO₃ and a bismuth borate.", "electronic_dielectric_constant": 4.16, "static_dielectric_constant": 20.1, "mean_born_charges_e": {"La": 4.37, "O": -2.43, "Ta": 5.73, "Y": 4.06}}, "run_times": ["r²SCAN+rVV10 relaxation, perturbation theory with a field and Allen–Feldman sums in our DFT code, 6 runs (99 atoms): 451 to 724 s each on 16 vCPUs (AMD EPYC)."]}